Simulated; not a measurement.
{"formula": "Y4GaSn3", "space_group": "Pmm2", "property": "electric field gradients and quadrupole couplings", "method": {"name": "r²SCAN", "program": "dft", "known_error": "In our tests on 74 crystals, 83 quadrupole couplings of various elements lay typically 10% from the measured ones, and within 25% four times in five, though small ones can be far off."}, "notes": ["The gradients are for atoms at rest. Vzz is the tensor's principal value of largest size. A coupling is the size of eQVzz/h, for the isotope's tabulated quadrupole moment Q (Stone, IAEA, INDC(NDS)-0833, 2021). A site's number counts its element's sites in the structure's order.", "Spin–orbit coupling is left out, which can move the gradients at and beside Sn. In our tests it moved some heavy elements' by next to nothing, and Bi's in Bi₂Se₃ by over half."], "caution": "Some of these results are doubtful; see the notes after them.", "structure": {"cell": {"a": 4.207, "b": 4.5, "c": 11.267}, "sites": [["Y", "1a", 0, 0, 0], ["Y", "1b", 0, 0.5, 0.5124], ["Y", "1c", 0.5, 0, 0.2821], ["Y", "1d", 0.5, 0.5, 0.7778], ["Ga", "1a", 0, 0, 0.7314], ["Sn", "1b", 0, 0.5, 0.2375], ["Sn", "1c", 0.5, 0, 0.5649], ["Sn", "1d", 0.5, 0.5, 0.0519]], "relaxed_in": "r²SCAN", "starting_structure": "a guess, made by putting other elements into a structure that a learned potential had relaxed, and scaling its cell"}, "values": {"sites": {"Y1": {"Vzz_1e21_V_per_m2": -0.76, "asymmetry": 0.1}, "Y2": {"Vzz_1e21_V_per_m2": -0.79, "asymmetry": 0.73}, "Y3": {"Vzz_1e21_V_per_m2": 1.1, "asymmetry": 0.96}, "Y4": {"Vzz_1e21_V_per_m2": -1.53, "asymmetry": 0.94}, "Ga": {"Vzz_1e21_V_per_m2": -5.67, "asymmetry": 0.56, "Vzz_axis": "along b", "isotope": "69Ga", "quadrupole_coupling_size_MHz": 23.4, "highest_NQR_line_MHz": 12.3}, "Sn1": {"Vzz_1e21_V_per_m2": -13.8, "asymmetry": 0.34}, "Sn2": {"Vzz_1e21_V_per_m2": -9.9, "asymmetry": 0.32}, "Sn3": {"Vzz_1e21_V_per_m2": -13.5, "asymmetry": 0.18}}}, "ground_state": {"method": "r²SCAN", "program": "dft", "energy_above_hull_meV_per_atom": 24, "magnetic_order": "none"}, "notes_on_the_results": {"notes": ["By Löwdin's projections, Ga's p orbital along the axis of Vzz holds 0.98 electrons, and the two across it 0.78 each on average. These counts move charge from anions to cations, so they compare only between sites with like neighbours, and to about 0.03 electron. In our tests such counts followed large changes of a gradient, but not always those of about 10%.", "At Y1, Y2, Y3, Y4, Sn1, Sn2 and Sn3, a coarser mesh of k-points may change the gradient by up to a quarter, or by 0.04 × 10²¹ V/m² where it is small.", "Where the asymmetry is near 1, Vzz's sign and axis say little."]}, "run_times": {"this_property": ["r²SCAN single point with electric field gradients, 2 runs (8 atoms): 17 s (880 k-points) and 27 s (1,820 k-points) on 16 vCPUs (AMD EPYC).", "r²SCAN single point (8 atoms, 432 k-points): 39 s on 4 vCPUs (AMD EPYC).", "Together these used 14 vCPU-minutes."]}}